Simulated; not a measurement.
{"film": "fluorosilicate glass (SiOF) with 7% F", "guest": "Mn", "method": "Plane-wave PAW DFT in our DFT code, at Γ, in fixed periodic cells with one added atom of the guest. Many starts were proposed by a learned potential, and r²SCAN found every structure here, with a cutoff of 330 eV, coarse grids and a held total spin. Energies are single points at those structures, with a free spin and the program's search for lower electronic states, in r²SCAN, r²SCAN+rVV10 and PBEsol at 570 eV, and in HSE06 and DD-PBE0 at 510 eV. (The cutoffs are smooth, and the program's warnings quote their upper ends, 10% higher.) Another method may prefer another site, spin or path than r²SCAN's. DD-PBE0 is PBE0 with 1/ε∞ of exact exchange, here 0.48. A full shell with a wide gap was tested for a magnetic state only in r²SCAN. There is no spin–orbit coupling, and no thermal or zero-point term. A cell's highest filled and lowest empty Kohn–Sham levels are given where they lie at the guest, shifted for its images, which can put them outside the gap.", "cells": "The film is modelled by 5 periodic cells, with no surface, which were chosen from 12 for a low energy and a wide gap. Each was built from chosen groups, with no dangling bond, by Wooten, Winer and Weaire's bond switching on our own rough springs, at a chosen 2.1 g/cm³, so its chemistry is assumed, and a deposited film has more defects. The learned potential PET-MAD-S 1.6 then relaxed each, with or without a brief anneal, and kept whichever of 50 or more local disturbances lowered it, and r²SCAN+rVV10 relaxed it to zero stress. This record uses 3 of them.", "check_against_measurements": "We found no measured energy of solution or charge level to check these against. Ten ions' bonds in silica, two silicate glasses and As₂Se₃ were a mean of 3.7% from those in X-ray absorption, and mostly too long, which missed our mark of 3%. The measured ions have compensating charges nearby, which these lack, and six are in a glass of another composition.", "known_errors": "Cells scatter by a median 0.14 eV, and in 10 trials another seed's first search moved the stablest energy by a mean of 0.15 eV (each about 6% of a typical one), and at worst by 0.65 eV. In cells four times as large, 9 energies at charge +1 moved by a mean of 0.02 eV (about 1%), 16 at +2 by 0.10 eV (2%), and 10 at higher charges by 0.25 eV (5%), and at worst by 0.53 eV. About a tenth of charged sites have a potential that is centred away from the guest, and can be further off. VASP's r²SCAN, at the same structures, differed from 21 energies of solution by a mean of 0.04 eV (1.5%). A search twice as hard found a site over 0.1 eV lower for 16 of 81 charges, and ended that much higher for 3. Real films have rarer and deeper sites, and other defects, than a few small cells do, and their density may differ.", "film_alone": {"atoms_in_a_cell": {"Si": 36, "F": 8, "O": 68}, "density_g_per_cm3": 2.2, "r²SCAN_permittivity_at_Γ_as_a_median_of_three_cells": {"static": 3.58, "optical": 2.07}, "gap_at_Γ_eV": {"r²SCAN": 6.57, "r²SCAN+rVV10": 6.45, "PBEsol": 5.86, "HSE06": 7.68, "DD-PBE0": 10.86}}, "definitions": "An energy of solution is that of moving one atom from its own crystal (Mn started in its antiferromagnetic tetragonal (γ) form, which in r²SCAN and r²SCAN+rVV10 slides to bcc, relaxed in each semilocal method on a dense mesh), or from the vacuum, to the lowest site found in a cell. Any electrons go to or from the middle of that method's gap. A real contact sets another Fermi level, and each eV higher adds the charge × 1 eV, so a negative energy needn't mean that the metal dissolves. A charge is the whole cell's, and needn't be the guest's oxidation state. Its images are corrected by Kumagai and Oba's scheme. Charges from 0 to +3 were tried. A learned potential relaxed over 100 starts in a cell, in its voids and its bonds, and at each charge r²SCAN relaxed the lowest few and some others. The guest replaces no atom, so a slow reaction with the film could end lower. A charge has values only if r²SCAN leaves no loose electron, hole or spin in the film in at least half of the cells, though the film's own bonds may take up or give a pair of electrons. A level under 0 or over the gap lies in a band. Two of the film's atoms count as bonded up to 0.33 Å over their covalent radii's sum, unless both are Si, Ge, B or P and they share two or more N, O or C neighbours. A bond is listed as broken or made only if their distance also changes by over 0.5 Å, and a metal's contacts with metals, Si or Ge aren't listed.", "stablest_charge_at_mid-gap": {"r²SCAN": "+1", "r²SCAN+rVV10": "+1", "PBEsol": "0", "HSE06": "+2", "DD-PBE0": "+2"}, "its_mean_energy_of_solution_eV": {"from_its_crystal": {"r²SCAN": 1.9, "r²SCAN+rVV10": 1.79, "PBEsol": 3.13}, "from_the_free_atom": {"r²SCAN": -1.33, "r²SCAN+rVV10": -1.67, "PBEsol": -1.42, "HSE06": -1.34, "DD-PBE0": -2.21}}, "references'_moments_μB": {"the_free_atom": 5.0, "an_atom_of_its_crystal": {"r²SCAN": 3.7, "r²SCAN+rVV10": 3.7, "PBEsol": 0.9}}, "mean_charge_levels_over_the_valence_edge_eV": {"r²SCAN": {"+2/+1": 3.1, "+1/0": 3.41}, "r²SCAN+rVV10": {"+2/+1": 3.08, "+1/0": 3.43}, "PBEsol": {"+2/0": 2.84}, "HSE06": {"+2/+1": 4.03, "+1/0": 4.26}, "DD-PBE0": {"+2/+1": 6.02, "+1/0": 6.52}}, "methods_agree_on": {"the_stablest_charge": false, "the_sign_from_its_crystal": true, "the_sign_from_the_free_atom": true}, "by_charge": {"0": {"mean_from_its_crystal_eV": {"r²SCAN": 2.02, "r²SCAN+rVV10": 2.0, "PBEsol": 3.13}, "mean_from_the_free_atom_eV": {"r²SCAN": -1.2, "r²SCAN+rVV10": -1.46, "PBEsol": -1.42, "HSE06": -0.73, "DD-PBE0": -0.53}, "r²SCAN_lowest_sites": {"cell 1": {"from_its_crystal_eV": 2.07, "film's_bonds_changed": {"broken": {"Si–F": 1}}, "neighbours_Å": "F 1.84, O 2.39, F 2.41, Si 2.55", "guest's_Bader_charge_e": 1.27, "cell's_moment_μB": 5.0, "guest's_Hirshfeld_moment_μB": 4.72, "highest_filled_level": {"over_the_film's_valence_edge_eV": 2.32, "share_on_the_guest": 0.44}, "lowest_empty_level": {"over_the_film's_valence_edge_eV": 5.87, "share_on_the_guest": 0.83}, "atoms_within_3.6_Å_of_the_guest_xyz": "F 0.15 -0.37 1.80; O 2.24 0.81 0.21; F -0.91 2.15 0.58; Si 0.06 -1.08 -2.31; O 1.12 2.35 -1.57; Si 2.55 1.77 -1.09; O -0.01 -2.69 -2.01; O -2.89 -1.83 -0.69; O 1.56 -0.97 -3.01; Si 3.28 0.28 1.39"}, "cell 2": {"from_its_crystal_eV": 2.1, "film's_bonds_changed": {"broken": {"Si–F": 1}}, "neighbours_Å": "F 1.83, O 2.40, Si 2.52", "guest's_Bader_charge_e": 1.24, "cell's_moment_μB": 5.0, "guest's_Hirshfeld_moment_μB": 4.7, "highest_filled_level": {"over_the_film's_valence_edge_eV": 2.33, "share_on_the_guest": 0.44}, "lowest_empty_level": {"over_the_film's_valence_edge_eV": 5.79, "share_on_the_guest": 0.83}, "atoms_within_3.6_Å_of_the_guest_xyz": "F -1.08 -0.54 1.38; O -1.87 0.58 -1.38; Si 2.32 0.04 -0.99; F 0.80 1.60 2.12; O -0.52 2.70 -0.86; O -1.52 -2.01 -1.40; Si -2.34 -0.80 -2.13; Si -1.95 2.22 -1.49; O 3.29 1.01 -0.06; O 2.56 -0.16 2.46; O 3.12 -1.40 -1.01"}, "cell 3": {"from_its_crystal_eV": 1.91, "film's_bonds_changed": {"broken": {"Si–O": 2}, "made": {"Si–Si": 1}}, "neighbours_Å": "O 1.86, O 1.88, O 2.43", "cell's_moment_μB": 5.0, "guest's_Hirshfeld_moment_μB": 4.63, "highest_filled_level": {"over_the_film's_valence_edge_eV": 1.89, "share_on_the_guest": 0.57}, "lowest_empty_level": {"over_the_film's_valence_edge_eV": 5.62, "share_on_the_guest": 0.8}, "atoms_within_3.6_Å_of_the_guest_xyz": "O 0.90 -0.24 -1.62; O -0.69 1.12 1.35; O 0.85 -1.43 1.77; O -2.66 0.51 -1.40; Si -0.31 2.63 1.58; Si 2.37 0.08 -2.12; O 0.72 3.11 0.42; O 1.70 -2.77 -0.24; O 3.35 0.34 -0.84; Si 0.53 -0.92 3.31; Si 1.78 -2.73 1.37"}}}, "+1": {"mean_from_its_crystal_eV": {"r²SCAN": 1.9, "r²SCAN+rVV10": 1.79, "PBEsol": 3.41}, "mean_from_the_free_atom_eV": {"r²SCAN": -1.33, "r²SCAN+rVV10": -1.67, "PBEsol": -1.14, "HSE06": -1.15, "DD-PBE0": -1.62}, "r²SCAN_lowest_sites": {"cell 1": {"from_its_crystal_eV": 1.81, "charge_correction_in_that_eV": 0.49, "film's_bonds_changed": "none", "neighbours_Å": "F 2.25, F 2.27, O 2.33", "guest's_Bader_charge_e": 0.97, "cell's_moment_μB": 6.0, "guest's_Hirshfeld_moment_μB": 5.61, "highest_filled_level": {"over_the_film's_valence_edge_eV": 2.12, "share_on_the_guest": 0.71}, "lowest_empty_level": {"over_the_film's_valence_edge_eV": 4.08, "share_on_the_guest": 0.94}, "atoms_within_3.6_Å_of_the_guest_xyz": "F -0.32 -0.35 -2.20; F -0.93 2.05 -0.22; O 2.16 0.67 -0.55; Si 3.29 0.15 0.58; O 1.06 2.23 -2.37; O 3.09 -1.44 0.68; Si 2.47 1.63 -1.88"}, "cell 2": {"from_its_crystal_eV": 1.84, "charge_correction_in_that_eV": 0.5, "film's_bonds_changed": "none", "neighbours_Å": "F 2.28, F 2.33, O 2.35", "guest's_Bader_charge_e": 0.98, "cell's_moment_μB": 6.0, "guest's_Hirshfeld_moment_μB": 5.59, "highest_filled_level": {"over_the_film's_valence_edge_eV": 2.22, "share_on_the_guest": 0.69}, "lowest_empty_level": {"over_the_film's_valence_edge_eV": 4.12, "share_on_the_guest": 0.94}, "atoms_within_3.6_Å_of_the_guest_xyz": "F 0.17 -0.67 2.17; F 2.04 -1.08 0.26; O -1.20 -1.92 -0.66; Si -0.51 -2.50 -2.06; O -2.69 -1.30 1.36; O -0.33 -1.27 -3.06; O -1.49 2.90 0.97; Si -2.46 -2.46 0.27; O -3.43 0.73 -0.17; O 0.95 -2.99 -1.62"}, "cell 3": {"from_its_crystal_eV": 2.04, "charge_correction_in_that_eV": 0.49, "film's_bonds_changed": "none", "neighbours_Å": "O 2.37, O 2.44, O 2.47", "guest's_Bader_charge_e": 0.97, "cell's_moment_μB": 6.0, "guest's_Hirshfeld_moment_μB": 5.56, "highest_filled_level": {"over_the_film's_valence_edge_eV": 2.24, "share_on_the_guest": 0.65}, "lowest_empty_level": {"over_the_film's_valence_edge_eV": 4.04, "share_on_the_guest": 0.94}, "atoms_within_3.6_Å_of_the_guest_xyz": "O 1.37 -1.92 0.08; O 0.81 0.41 -2.26; O 0.84 -0.75 2.20; Si 1.73 -2.00 1.68; O 2.97 1.02 -0.82; O -2.63 -1.20 -1.64; Si 2.41 0.86 -2.33; Si 1.21 -3.07 -1.10; O -2.93 1.45 -1.22; O -0.38 -3.31 -1.18"}}}, "+2": {"mean_from_its_crystal_eV": {"r²SCAN": 2.08, "r²SCAN+rVV10": 1.93, "PBEsol": 3.3}, "mean_from_the_free_atom_eV": {"r²SCAN": -1.14, "r²SCAN+rVV10": -1.53, "PBEsol": -1.25, "HSE06": -1.34, "DD-PBE0": -2.21}, "r²SCAN_lowest_sites": {"cell 1": {"from_its_crystal_eV": 2.0, "charge_correction_in_that_eV": 1.75, "film's_bonds_changed": "none", "neighbours_Å": "O 2.04, O 2.10, F 2.14, O 2.15", "guest's_Bader_charge_e": 1.61, "cell's_moment_μB": 5.0, "guest's_Hirshfeld_moment_μB": 4.67, "lowest_empty_level": {"over_the_film's_valence_edge_eV": 2.39, "share_on_the_guest": 0.91}, "atoms_within_3.6_Å_of_the_guest_xyz": "O -1.43 1.35 -0.53; O 1.00 -1.82 -0.36; F 1.10 0.42 1.79; O -1.03 -1.58 1.03; O -1.54 -0.60 -2.16; Si -0.11 -2.83 0.42; Si -2.07 0.95 -2.03; Si -2.06 2.50 0.55; Si 2.67 -2.00 -0.60; Si -2.05 -1.52 2.34; O -0.77 3.23 1.12"}, "cell 2": {"from_its_crystal_eV": 2.12, "charge_correction_in_that_eV": 1.81, "film's_bonds_changed": "none", "neighbours_Å": "O 2.08, O 2.11, F 2.17, O 2.23, F 2.44", "guest's_Bader_charge_e": 1.62, "cell's_moment_μB": 5.0, "guest's_Hirshfeld_moment_μB": 4.69, "lowest_empty_level": {"over_the_film's_valence_edge_eV": 2.34, "share_on_the_guest": 0.9}, "atoms_within_3.6_Å_of_the_guest_xyz": "O -1.13 -1.54 0.82; O 1.82 0.62 0.87; F 1.26 -1.14 -1.35; O -2.15 0.19 -0.55; F -0.02 0.44 2.40; Si -2.66 -1.06 0.41; Si 1.57 0.66 2.54; O -1.52 1.63 -2.54; Si 3.28 0.86 0.06; Si -0.66 -2.84 1.78; O 0.77 -2.44 2.33; O 2.88 1.39 -1.40; Si -2.84 1.09 -1.79; Si 1.55 -1.32 -2.96"}, "cell 3": {"from_its_crystal_eV": 2.12, "charge_correction_in_that_eV": 1.76, "film's_bonds_changed": "none", "neighbours_Å": "O 2.26, O 2.27, O 2.28, O 2.29, O 2.30, O 2.43, O 2.46", "guest's_Bader_charge_e": 1.58, "cell's_moment_μB": 5.0, "guest's_Hirshfeld_moment_μB": 4.62, "lowest_empty_level": {"over_the_film's_valence_edge_eV": 2.64, "share_on_the_guest": 0.86}, "atoms_within_3.6_Å_of_the_guest_xyz": "O 2.13 0.76 0.12; O -1.83 1.32 0.27; O -0.76 -2.01 0.76; O 1.56 -1.67 0.15; O -0.62 0.42 2.17; O 0.56 0.80 -2.22; O -1.36 -0.71 -1.92; Si -2.20 0.63 1.73; Si 2.77 -0.69 -0.36; Si -0.99 0.65 -2.77; Si 0.65 -2.86 0.83; O 0.93 3.03 0.41; O -2.90 -0.78 1.46; Si -2.41 -2.20 0.84; Si 2.39 2.34 0.53; O 2.74 -0.67 -1.96; Si -2.23 2.51 -0.81; O -1.91 1.85 -2.24; Si 1.98 0.36 -2.95"}}}}, "charges_with_no_value": {"+3": "In r²SCAN a hole lies in the film, or in a new bond between its anions, in most or all of the cells."}, "doubts": ["Some of these results are doubtful; see the notes after them."], "notes_on_the_results": {"doubts": ["No lower charge than the stablest was tried."]}, "run_times": ["the guest's starting places, by geometry alone, 3 runs: 10 to 11 s each on 4 vCPUs (AMD EPYC 9755).", "relaxations with a learned potential, and not DFT, 24 runs (113 atoms): 4 to 25 s each on one shared H100.", "relaxations at each charge, in r²SCAN at the searches' cutoff, in our DFT code, 3 runs (113 atoms): 218 to 283 s each on one H100.", "single points in r²SCAN, then r²SCAN+rVV10, then PBEsol, with the search for lower states, in our DFT code, 12 runs (112 to 113 atoms): 63 to 357 s each on 8 vCPUs (AMD EPYC, AMD EPYC 9755, Intel Xeon 6975P-C, Intel Xeon Platinum 8488C).", "single points in HSE06, then DD-PBE0, with the search for lower states, in our DFT code, 3 runs (112 atoms): 13 to 17 s each on one H200.", "single points in HSE06, then DD-PBE0, with the search for lower states, in our DFT code, 9 runs (113 atoms): 29 to 44 s each on one H100.", "relaxations of the film with the guest taken out, in r²SCAN at the searches' cutoff, in our DFT code, 3 runs (112 atoms): 212 to 351 s each on 4 vCPUs (AMD EPYC 9755).", "single points in r²SCAN, with the search for lower states, in our DFT code, 3 runs (112 atoms): 43 to 53 s each on 8 vCPUs (AMD EPYC 9755).", "relaxations at each charge, in r²SCAN at the searches' cutoff, in our DFT code (113 atoms): 993 s on 4 vCPUs (AMD EPYC 9755).", "the free atom in r²SCAN, in our DFT code (1 atoms): 28 s on 8 vCPUs (AMD EPYC).", "the free atom in r²SCAN+rVV10, in our DFT code (1 atoms): 37 s on 8 vCPUs (AMD EPYC).", "the free atom in PBEsol, in our DFT code (1 atoms): 21 s on 8 vCPUs (AMD EPYC).", "the free atom in HSE06, in our DFT code (1 atoms): 31 s on 8 vCPUs (AMD EPYC).", "the free atom in DD-PBE0, in our DFT code (1 atoms): 67 s on 8 vCPUs (AMD EPYC 9755).", "the guest's own crystal, relaxed in r²SCAN, in our DFT code (2 atoms): 22 s on 8 vCPUs (AMD EPYC).", "the guest's own crystal, relaxed in r²SCAN+rVV10, in our DFT code (2 atoms): 30 s on 8 vCPUs (AMD EPYC).", "the guest's own crystal, relaxed in PBEsol, in our DFT code (2 atoms): 14 s on 8 vCPUs (AMD EPYC)."]}